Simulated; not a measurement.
{"formula": "Cs2Au2Tl", "space_group": "C2/c", "property": "orbital make-up of the electronic states", "method": {"name": "r²SCAN, with Löwdin's projections of the states", "program": "our DFT code", "known_error": "In our tests on 61 crystals, our DFT code and VASP agreed within 0.05 eV on a centre and 1 point on a share nine times in ten, but another choice of orbitals often changes a share by 10 to 60% of itself, and typically moves a centre by 0.1 eV, or by 0.3 for an early metal's d and 0.7 for a metal's p."}, "notes": ["Our DFT code projects the states on free atoms' orbitals, made orthogonal by Löwdin's method, and our own script averages over energy, so counts and shares are approximate.", "A shell's centre is the mean energy of the middle 80% of its filled states, over all its element's atoms, and its marks are the means around their 10% and 90% points. Its count includes its share of the bonds, so a formally empty shell has one too.", "Energies are from the Fermi level, and states are counted down to −12 eV, or −17 for Cs 5p, Tl 6s and Tl 6p. A shell may have gaps between its marks, so its centre is a mean and needn't be a level. Weight in a distant band can pull a mark far out, and the centre too.", "Densities of states are of both spins, and are converged to about 5%, except beside narrow peaks and in dips. Those at the Fermi level are averaged over about 0.1 eV, so beside a steep edge they take in its tail.", "The empty d shell of Cs isn't projected on, though those of Ca, Sr and Ba are. So the other atoms' figures take in part of that weight, and can read up to about a fifth higher than they would beside one of those three.", "The rest of the states lies in shells that aren't named, such as most elements' outer s, or in no orbital, as between the atoms. Most metals' empty p shells aren't projected on, so their neighbours' counts and shares take in part of that weight.", "These states are calculated without spin–orbit coupling, which would split Au 5d, Cs 5p and Tl 6p."], "values": {"filled_shells": {"Cs 5p": {"electrons_per_atom": 5.9, "centre_eV": -10.26, "lower_mark_eV": -10.6, "upper_mark_eV": -9.9}, "Au 5d": {"electrons_per_atom": 9.8, "centre_eV": -4.09, "lower_mark_eV": -4.8, "upper_mark_eV": -3.6}, "Tl 6s": {"electrons_per_atom": 1.8, "centre_eV": -6.43, "lower_mark_eV": -7.5, "upper_mark_eV": -2.4}, "Tl 6p": {"electrons_per_atom": 1.9, "centre_eV": -2.16, "lower_mark_eV": -6.3, "upper_mark_eV": -0.2}}, "states_at_the_fermi_level_per_eV_per_atom": 0.35, "mean_states_per_eV_per_atom_in_ranges_from_the_fermi_level": {"−1.5 to 0 eV": 0.21, "−0.3 to 0 eV": 0.27, "0 to 0.3 eV": 0.61, "0 to 1.5 eV": 0.56}, "shares_at_the_fermi_level_percent": {"Tl 6p": 59, "Au 5d": 4, "Tl 6s": 1, "the rest": 36}, "states_at_the_fermi_level_per_eV_per_atom_of_its_element": {"Au 5d": 0.035, "Tl 6s": 0.024, "Tl 6p": 1.03}}, "structure": {"cell": {"a": 11.969, "b": 7.114, "c": 8.835, "beta": 104.24}, "sites": [["Cs", "8f", 0.143, 0.1362, 0.1287], ["Au", "8f", 0.1456, 0.3564, 0.4933], ["Tl", "4e", 0, 0.5967, 0.25]], "relaxed_in": "r²SCAN", "starting_structure": "a calculated one from the Alexandria database"}, "ground_state": {"method": "r²SCAN", "program": "our DFT code", "energy_above_hull_meV_per_atom": 46, "magnetic_order": "none"}, "notes_on_the_results": {"notes": ["Within 1.5 eV of the Fermi level the density of states, per eV and atom and averaged over about 0.1 eV, is highest (0.78) at +1.45 eV. Within 1.5 eV of the Fermi level it is lowest (0.060) at −0.70 eV."]}, "run_times": {"this_property": ["Our DFT code, r²SCAN single point with density of states (10 atoms, 144 k-points, 968-point k-mesh for the density of states): 44 s on 16 vCPUs (AMD EPYC)."]}}